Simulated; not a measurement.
{"formula": "ZrAuGa", "space_group": "P6_3mc", "property": "relaxed structure and formation energy", "method": {"name": "r²SCAN", "program": "our DFT code", "known_error": "On alloys and other crystals with few anions or none in our tests, it missed measured formation enthalpies by 0.05 eV per atom and volumes by 1.5% on average. Its competing phases and elements may have used any of our builds. Put on one zero, their energies agreed within 0.13 meV per atom in nine of ten, but about one magnetic run in fifty ended in another state."}, "notes": ["A learned potential took the relaxation's first steps, and DFT finished it. No distortion of lower symmetry was looked for, except any that an order of spins or orbitals brings, so the crystal may be unstable against one.", "The values with spin–orbit coupling rest on a further run, with no atom moved. All the others leave it out. In our tests on six compounds, our DFT code and VASP differed by 0.01 eV per atom on average in the coupling's effect on the formation energy.", "The hull is built from a list of measured and predicted phases of these elements, in the same method. Most of those were relaxed by a learned potential and then loosely by DFT, which in a few left the potential's cell as it was.", "In our tests the cohesive energies of 22 transition metals missed by 0.4 eV per atom on average, and a compound carries its elements' errors in proportion.", "The states at the Fermi level are averaged over about 0.1 eV.", "The formation energy is relative to ω-Zr (lower in r²SCAN than its usual form), fcc Au and α-Ga."], "values": {"formation_energy_eV_per_atom": -0.688, "energy_above_hull_meV_per_atom": 0, "cohesive_energy_eV_per_atom": 4.67, "band_gap_eV": 0.0, "states_at_fermi_level_per_eV_per_atom": 0.3, "unenhanced_sommerfeld_coefficient_mJ_per_K2_per_mol_of_atoms": 0.71, "density_g_per_cm3": 10.66, "volume_Å3_per_atom": 18.58, "magnetic_order": "none", "formation_energy_with_spin_orbit_eV_per_atom": -0.721, "band_gap_with_spin_orbit_eV": 0.0, "states_at_fermi_level_with_spin_orbit_per_eV_per_atom": 0.3, "dimensions_of_bonding": 3, "is_polar": true, "nearest_neighbours_Å": {"Au–Ga": 2.6, "Zr–Au": 2.83}, "neighbours": {"Zr": "6 Au (3 at 2.83 and 3 at 3.27 Å), 6 Ga (3 at 2.93 and 3 at 3.14 Å) and 2 Zr at 3.35 Å", "Au": "4 Ga (3 at 2.60 and 1 at 2.76 Å) and 6 Zr (3 at 2.83 and 3 at 3.27 Å)", "Ga": "4 Au (3 at 2.60 and 1 at 2.76 Å) and 6 Zr (3 at 2.93 and 3 at 3.14 Å)"}, "lowest_mixture_of_other_formulas": [{"formula": "Zr2AuGa3", "space_group": "Cm", "share_of_atoms": 0.667, "formation_energy_eV_per_atom": -0.645, "structure_is_by_analogy": true}, {"formula": "ZrAu2", "space_group": "I4/mmm", "share_of_atoms": 0.333, "formation_energy_eV_per_atom": -0.637, "structure_is_from": "the Materials Project"}], "energy_above_that_mixture_meV_per_atom": -46}, "structure": {"cell": {"a": 4.381, "c": 6.707}, "sites": [["Zr", "2a", 0, 0, 0], ["Au", "2b", "1/3", "2/3", 0.1901], ["Ga", "2b", "1/3", "2/3", 0.7786]], "relaxed_in": "r²SCAN", "before_relaxation": {"source": "a calculated one from the Alexandria database", "space_group": "P6_3mc", "cell": {"a": 4.428, "c": 6.694}, "sites": [["Zr", "2a", 0, 0, 0], ["Au", "2b", "1/3", "2/3", 0.1942], ["Ga", "2b", "1/3", "2/3", 0.7765]]}}, "notes_on_the_results": {"notes": ["Another structure of this formula, one from the Materials Project in space group P-6m2, lies 8 meV per atom above the crystal.", "No lower state came from starting with parallel spins."]}, "run_times": {"relaxation_and_ground_state": ["The learned potential PET-MAD, first guess at the structure, which DFT may not use (6 atoms): 11 s on 4 vCPUs (AMD EPYC).", "Our DFT code, r²SCAN single point, 5 runs (6 atoms): from 9 s (384 k-points, light settings) to 17 s (968 k-points) on 4 vCPUs (AMD EPYC), summing to 64 s.", "Our DFT code, r²SCAN relaxation (6 atoms, 486 k-points, 5 steps): 21 s on 4 vCPUs (AMD EPYC).", "Our DFT code, r²SCAN single point with band energies (6 atoms, 486 k-points, bands at 174 k-points): 21 s on 4 vCPUs (AMD EPYC).", "Our DFT code, r²SCAN single point with density of states (6 atoms, 245 k-points, 1,960-point k-mesh for the density of states): 25 s on 4 vCPUs (AMD EPYC).", "Our DFT code, r²SCAN+SOC single point with density of states (6 atoms, 245 k-points, 1,960-point k-mesh for the density of states): 20 s on 16 vCPUs (AMD EPYC).", "Together these used 15 vCPU-minutes."]}}